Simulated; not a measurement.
{"material": "amorphous SiO₂/largely crystalline HfO₂ with an oxide layer of 75% Ta and 25% Sn", "family": "dipole layers between amorphous silica and largely crystalline hafnia", "design": {"dopant": "Ta", "codopant": "Sn", "share": 25}, "added_cations_1e14_per_cm2": {"Sn": 1.81, "Ta": 5.44}, "method": "Learned potentials made this structure. NEP89 quenched the two films, and PET-MAD relaxed them, and then, with every mass set to 25 u, melted the middle of the stack at 5000 K, held it at 3200 K for 4.5 ps, cooled it to 1400 K in 9 ps and then to 100 K, and relaxed it. r²SCAN at 500 eV (PAW, Γ point, dipole correction) then relaxed it for up to 12 steps, towards 0.12 eV/Å. Atoms tagged 0 stayed where the potentials put them, and those tagged 2 moved as one body. The undoped stacks' and crystalline oxides' values were calculated beforehand in the DFT code, with the same PAW files. A threshold shift is the vacuum step of a blank, which is the same stack with a layer of HfO₂, less this stack's.", "check_against_measurements": "This method missed its check: for six elements, differences between mean shifts were 0.32 V off, where 0.25 was allowed and predicting no change gives 0.44. That supports a large change's direction, and not its size. The other quantities are unchecked. No measured shift was compared for Sn.", "limits": "There is no silicon channel, gate metal or fixed charge, and the layer was put at the interface by hand. The potentials have no explicit long-range electrostatics. PET-MAD's energies favour large dipoles more than r²SCAN's do, so it probably exaggerates differences between layers. The slab's free faces can set its gap. The melt's height is fixed by an assumed volume for each oxide, which the added thickness mostly repeats.", "note": "This is one small glass. Its step scatters from glass to glass by 0.6 to 1.2 V, depending on the layer, so only the mean of many is a prediction. A state's shares are as the DFT code divides it among the atoms, and another division would give other shares.", "zero_of_the_shifts": "The blank only adds HfO₂ to HfO₂, which should shift nothing, yet its vacuum step lies 0.26 ± 0.05 V from that of the stack with no layer, for an unknown cause. So the zero of these shifts is unsure by about that much, and those from the blank were mostly more negative than the measured ones. This layer's mean shift is negative from the blank and positive from the stack with no layer, so the calculation doesn't show which way it moves a threshold.", "threshold_shift_of_all_cells_V": {"mean": -0.155, "standard_error": 0.073, "cells": 118, "mean_from_the_stack_with_no_layer": 0.145}, "r2SCAN": {"vacuum_step_hafnia_less_silica_eV": -1.305, "slab_gap_eV": 2.564, "highest_filled_state_shares": {"O": 0.95, "Si": 0.0, "Hf": 0.03, "Ta": 0.02, "Sn": 0.0}, "lowest_empty_state_shares": {"O": 0.54, "Si": 0.02, "Hf": 0.01, "Ta": 0.06, "Sn": 0.36}, "threshold_shift_V": -0.536, "largest_force_left_eV_per_angstrom": 2.267, "dopants": {"Sn": {"effective_coordination_number": 4.31, "oxygen_bond_angstrom": 2.016, "share_of_its_oxygens_on_Si": 0.6, "share_of_its_oxygens_on_Hf": 0.2}, "Ta": {"effective_coordination_number": 5.38, "oxygen_bond_angstrom": 1.959, "share_of_its_oxygens_on_Si": 0.17, "share_of_its_oxygens_on_Hf": 0.62}}, "Si_O_Si_bridges": 41, "oxygens_on_one_Si": 14, "O_O_bonds": 0}, "structure_from_the_learned_potentials": {"cell_angstrom": [10.5, 10.5, 30.0], "elements": "O Si O Si O O Si Si O Si O Si O O O O Si O O O O Si Si O O O Si O O O O O Si O O O O Si O O O O Si O O Si Si Si O O O Si O O Si O O O O O O Si Si O O O O O Si Si Si Si O Hf O O Hf O O O Hf Hf O O O Hf O Hf O Hf O O Hf O O O O Hf O O O O O Hf Hf O O Hf Hf O O Hf Hf O Hf O O Hf O O O O O O O O Hf O Hf O Hf O O O O O O Hf O O O Hf Hf Hf O Ta O O O O O Ta Ta O Sn O O O O Ta O O O O O O Sn Ta Ta O O", "tags": "001110000111110001010111100110010101011101101011111100110110000000000011112222222112121111212222121111112121222222222121111222211122121211112111111111111111111111111111111", "positions_angstrom": [[10.264, 2.8, 5.563], [2.263, 7.018, 7.108], [7.799, 7.444, 12.56], [6.034, 3.815, 11.662], [3.514, 7.304, 11.178], [3.798, 2.827, 8.353], [10.419, 5.594, 7.603], [8.931, 3.667, 6.072], [3.517, 6.931, 6.105], [1.395, 5.106, 14.136], [4.673, 1.317, 10.252], [3.946, 2.733, 9.963], [6.874, 5.088, 12.275], [5.075, 9.354, 10.898], [2.628, 7.058, 8.688], [5.298, 7.05, 7.928], [6.586, 6.3, 8.521], [7.194, 0.399, 10.499], [7.691, 7.498, 8.586], [8.911, 6.415, 10.624], [1.378, 5.684, 6.924], [1.357, 10.216, 12.564], [4.08, 8.608, 11.987], [9.204, 2.116, 9.875], [9.867, 0.488, 18.726], [4.754, 1.205, 6.411], [3.985, 2.627, 6.748], [4.865, 3.948, 10.557], [9.055, 8.297, 15.302], [5.816, 10.239, 8.382], [1.142, 0.468, 6.193], [2.309, 5.646, 15.354], [9.658, 3.0, 8.633], [4.841, 8.047, 13.264], [2.437, 2.69, 6.2], [2.354, 4.527, 12.954], [10.167, 6.987, 8.38], [7.467, 6.336, 11.424], [0.233, 3.465, 11.906], [5.468, 3.223, 13.057], [7.506, 3.908, 5.286], [1.129, 8.017, 10.534], [5.685, 0.06, 10.006], [3.308, 9.922, 7.504], [0.27, 9.134, 13.115], [5.055, 7.336, 6.341], [0.494, 9.417, 10.004], [9.06, 7.505, 9.416], [6.425, 6.102, 10.136], [7.153, 2.903, 11.013], [9.416, 9.005, 9.892], [1.685, 4.059, 11.53], [1.452, 8.335, 6.6], [1.031, 9.946, 8.6], [2.266, 6.896, 10.26], [0.815, 0.07, 11.058], [5.306, 8.948, 6.118], [1.731, 5.408, 10.585], [2.124, 5.412, 19.028], [5.923, 6.235, 5.476], [10.247, 4.506, 8.786], [1.723, 9.815, 7.178], [6.281, 4.722, 6.047], [6.855, 5.044, 7.536], [4.933, 3.802, 6.119], [8.547, 2.899, 7.455], [9.44, 5.187, 6.382], [0.447, 2.175, 8.048], [0.943, 2.064, 6.479], [4.836, 10.209, 7.076], [7.162, 8.011, 18.456], [8.136, 1.635, 10.995], [0.036, 3.533, 17.513], [0.732, 9.275, 19.156], [0.595, 6.451, 24.651], [0.589, 8.893, 24.712], [9.344, 2.505, 24.29], [2.34, 6.5, 22.692], [4.09, 6.45, 24.649], [2.341, 1.253, 22.708], [2.34, 7.746, 24.281], [5.758, 1.214, 20.583], [9.714, 1.681, 15.488], [9.341, 9.225, 22.899], [9.315, 5.706, 15.865], [5.843, 2.505, 24.29], [4.057, 0.153, 21.166], [4.003, 9.327, 18.139], [0.682, 6.634, 17.153], [2.371, 6.783, 20.58], [5.838, 6.504, 22.691], [4.468, 2.843, 17.911], [0.594, 5.088, 23.174], [2.341, 3.971, 22.893], [7.592, 8.893, 24.714], [0.592, 3.65, 24.709], [7.633, 0.369, 21.065], [9.341, 7.749, 24.283], [3.625, 7.947, 16.47], [4.087, 7.792, 20.742], [7.63, 5.382, 21.049], [3.919, 5.252, 20.977], [4.231, 2.624, 20.557], [9.38, 6.687, 20.539], [4.091, 10.34, 23.19], [4.55, 0.088, 16.663], [9.344, 6.501, 22.695], [0.446, 3.946, 19.5], [7.593, 10.341, 23.193], [5.843, 3.976, 22.895], [7.593, 1.208, 24.667], [2.342, 2.503, 24.29], [0.591, 10.34, 23.191], [9.345, 3.971, 22.891], [7.595, 5.087, 23.172], [0.595, 1.206, 24.667], [4.09, 8.891, 24.711], [9.457, 1.247, 20.584], [4.093, 1.205, 24.666], [0.135, 9.188, 17.089], [9.67, 7.924, 18.935], [5.735, 5.035, 19.31], [0.674, 2.443, 20.886], [5.843, 9.229, 22.903], [7.595, 3.65, 24.705], [5.842, 1.257, 22.708], [5.841, 7.747, 24.281], [5.407, 0.139, 18.931], [9.581, 7.682, 13.525], [1.284, 1.057, 13.434], [4.091, 5.087, 23.174], [2.34, 9.226, 22.9], [7.937, 9.1, 17.554], [9.342, 1.252, 22.709], [0.605, 10.462, 20.969], [7.59, 6.453, 24.645], [6.622, 2.388, 19.164], [2.474, 1.406, 20.52], [0.544, 5.325, 21.085], [7.429, 7.767, 20.093], [4.091, 3.648, 24.706], [7.592, 4.234, 19.04], [9.22, 0.172, 16.849], [5.68, 6.644, 20.564], [7.758, 3.841, 17.061], [2.585, 6.472, 17.076], [7.702, 6.67, 17.675], [7.435, 1.012, 16.931], [2.537, 2.912, 10.725], [2.395, 7.961, 18.681], [5.652, 2.534, 15.685], [5.675, 1.455, 17.35], [9.396, 3.848, 16.099], [2.254, 2.962, 19.131], [10.207, 2.261, 13.491], [9.414, 5.349, 19.079], [2.861, 9.607, 12.426], [8.221, 3.556, 14.367], [2.453, 0.017, 18.962], [3.843, 4.12, 19.122], [0.451, 3.839, 14.65], [3.979, 5.32, 17.534], [5.535, 7.954, 18.538], [9.021, 3.036, 19.88], [0.399, 6.251, 13.556], [0.692, 7.88, 20.766], [5.576, 7.659, 15.116], [6.358, 3.831, 14.624], [9.466, 7.392, 16.989], [5.787, 5.53, 14.995], [8.82, 1.314, 12.412]]}, "structure_after_r2SCAN": {"cell_angstrom": [10.5, 10.5, 30.0], "elements": "O Si O Si O O Si Si O Si O Si O O O O Si O O O O Si Si O O O Si O O O O O Si O O O O Si O O O O Si O O Si Si Si O O O Si O O Si O O O O O O Si Si O O O O O Si Si Si Si O Hf O O Hf O O O Hf Hf O O O Hf O Hf O Hf O O Hf O O O O Hf O O O O O Hf Hf O O Hf Hf O O Hf Hf O Hf O O Hf O O O O O O O O Hf O Hf O Hf O O O O O O Hf O O O Hf Hf Hf O Ta O O O O O Ta Ta O Sn O O O O Ta O O O O O O Sn Ta Ta O O", "tags": "001110000111110001010111100110010101011101101011111100110110000000000011112222222112121111212222121111112121222222222121111222211122121211112111111111111111111111111111111", "positions_angstrom": [[10.264, 2.8, 5.563], [2.263, 7.018, 7.108], [7.724, 7.521, 12.494], [6.039, 3.847, 11.585], [3.466, 7.324, 11.221], [3.798, 2.827, 8.353], [10.419, 5.594, 7.603], [8.931, 3.667, 6.072], [3.517, 6.931, 6.105], [1.391, 5.302, 14.009], [4.634, 1.337, 10.257], [3.91, 2.75, 9.954], [6.815, 5.131, 12.285], [5.018, 9.396, 10.894], [2.628, 7.058, 8.688], [5.298, 7.05, 7.928], [6.586, 6.3, 8.521], [7.14, 0.463, 10.54], [7.691, 7.498, 8.586], [8.897, 6.407, 10.621], [1.378, 5.684, 6.924], [1.277, 10.278, 12.553], [3.988, 8.688, 11.93], [9.228, 2.091, 9.869], [9.785, 0.61, 18.608], [4.754, 1.205, 6.411], [3.985, 2.627, 6.748], [4.814, 3.975, 10.556], [8.944, 8.527, 15.214], [5.816, 10.239, 8.382], [1.142, 0.468, 6.193], [2.398, 6.092, 15.088], [9.658, 3.0, 8.633], [4.827, 8.17, 13.244], [2.437, 2.69, 6.2], [2.386, 4.648, 12.892], [10.167, 6.987, 8.38], [7.446, 6.36, 11.402], [0.225, 3.568, 11.915], [5.544, 3.172, 12.984], [7.506, 3.908, 5.286], [1.116, 8.057, 10.532], [5.659, 0.101, 9.993], [3.308, 9.922, 7.504], [0.182, 9.205, 13.096], [5.055, 7.336, 6.341], [0.463, 9.446, 9.993], [9.059, 7.503, 9.411], [6.404, 6.091, 10.132], [7.187, 3.019, 10.881], [9.394, 9.011, 9.888], [1.679, 4.117, 11.49], [1.452, 8.335, 6.6], [1.031, 9.946, 8.6], [2.238, 6.93, 10.244], [0.778, 0.113, 11.038], [5.306, 8.948, 6.118], [1.701, 5.444, 10.541], [2.061, 5.63, 18.956], [5.923, 6.235, 5.476], [10.247, 4.506, 8.786], [1.723, 9.815, 7.178], [6.281, 4.722, 6.047], [6.855, 5.044, 7.536], [4.933, 3.802, 6.119], [8.547, 2.899, 7.455], [9.44, 5.187, 6.382], [0.447, 2.175, 8.048], [0.943, 2.064, 6.479], [4.836, 10.209, 7.076], [7.058, 8.152, 18.296], [8.118, 1.698, 10.97], [-0.022, 3.772, 17.413], [0.632, 9.467, 19.034], [0.509, 6.622, 24.543], [0.504, 9.064, 24.605], [9.259, 2.676, 24.182], [2.255, 6.671, 22.584], [4.005, 6.621, 24.541], [2.256, 1.424, 22.6], [2.255, 7.917, 24.173], [5.685, 1.382, 20.502], [9.707, 1.902, 15.442], [9.256, 9.396, 22.791], [9.165, 5.914, 15.61], [5.758, 2.676, 24.182], [3.98, 0.342, 21.045], [3.971, 9.537, 18.045], [0.543, 6.598, 16.956], [2.326, 6.982, 20.533], [5.753, 6.675, 22.584], [4.397, 2.974, 17.756], [0.508, 5.259, 23.066], [2.256, 4.142, 22.785], [7.507, 9.064, 24.606], [0.507, 3.821, 24.601], [7.547, 0.531, 20.945], [9.256, 7.92, 24.175], [3.566, 8.057, 16.276], [4.041, 7.972, 20.499], [7.512, 5.533, 20.9], [3.857, 5.421, 20.855], [4.155, 2.801, 20.396], [9.314, 6.849, 20.423], [4.006, 10.51, 23.082], [4.478, 0.237, 16.581], [9.259, 6.672, 22.588], [0.327, 4.093, 19.434], [7.508, 10.512, 23.085], [5.758, 4.146, 22.787], [7.508, 1.379, 24.559], [2.257, 2.674, 24.183], [0.506, 10.511, 23.083], [9.26, 4.142, 22.783], [7.51, 5.258, 23.064], [0.51, 1.377, 24.559], [4.004, 9.062, 24.603], [9.368, 1.393, 20.487], [4.008, 1.376, 24.558], [0.085, 9.306, 16.964], [9.649, 8.012, 18.786], [5.625, 5.202, 19.109], [0.577, 2.604, 20.793], [5.758, 9.4, 22.795], [7.51, 3.821, 24.597], [5.757, 1.428, 22.6], [5.756, 7.918, 24.173], [5.382, 0.278, 18.848], [9.477, 7.758, 13.497], [1.231, 1.13, 13.414], [4.006, 5.258, 23.066], [2.255, 9.397, 22.792], [7.904, 9.23, 17.445], [9.257, 1.423, 22.602], [0.516, 10.633, 20.849], [7.505, 6.624, 24.537], [6.534, 2.543, 19.039], [2.381, 1.568, 20.43], [0.452, 5.504, 20.959], [7.326, 7.901, 19.922], [4.006, 3.819, 24.599], [7.503, 4.385, 18.902], [9.161, 0.295, 16.718], [5.613, 6.743, 20.462], [7.706, 4.019, 16.904], [2.364, 6.636, 17.189], [7.616, 6.815, 17.513], [7.404, 1.165, 16.848], [2.5, 2.937, 10.717], [2.331, 8.122, 18.451], [5.683, 2.617, 15.553], [5.641, 1.593, 17.28], [9.376, 4.045, 15.986], [2.153, 3.15, 19.028], [10.188, 2.372, 13.463], [9.298, 5.499, 18.978], [2.785, 9.637, 12.461], [8.229, 3.646, 14.242], [2.378, 0.159, 18.878], [3.763, 4.246, 18.988], [0.511, 4.063, 14.636], [3.74, 5.368, 17.273], [5.45, 8.111, 18.254], [8.939, 3.164, 19.718], [0.375, 6.39, 13.389], [0.655, 8.064, 20.623], [4.355, 7.113, 14.81], [6.392, 3.887, 14.508], [9.323, 7.543, 16.854], [5.656, 5.596, 14.895], [8.766, 1.435, 12.418]]}, "run_times": ["melt and quench of 2 cells with the learned potential PET-MAD, 64 runs (171 atoms): 2,475 to 5,397 s each on 4 vCPUs (AMD EPYC, Intel Xeon).", "r²SCAN relaxation, 128 runs (171 atoms): 139 to 2,448 s each on 16 vCPUs (AMD EPYC, Intel Xeon).", "HSE06 single point, 4 runs (171 atoms): 484 to 1,053 s each on 16 vCPUs (AMD EPYC, Intel Xeon)."]}